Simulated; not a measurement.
{"formula": "Nd7Co6Al7", "space_group": "P4/mbm", "property": "magnetic ground state among collinear orders", "method": {"name": "r²SCAN", "program": "our DFT code", "known_error": "On metals of V to Ni other than oxides and halides in our tests, it told rightly whether a magnet has a net moment or is an antiferromagnet in 82 of 96, made strong magnets' net moments 14% too large on average, and gave moments to 13 of 22 that have no magnetic order. Its competing phases and elements may have used any of our builds. Put on one zero, their energies agreed within 0.13 meV per atom in nine of ten, but about one magnetic run in fifty ended in another state."}, "notes": ["The moments are spins alone, and a site's is that within a sphere whose radius is about 0.4 of its atom's shortest bond.", "A label such as Co1 counts that element's sites, in the structure's order.", "Nd is calculated as trivalent, with its 4f electrons held in the core, so their moment and levels are left out. Its PAW file is pslibrary's, regenerated with an added f projector that was set by agreement with VASP.", "r²SCAN puts the magnetic metals Cr, Fe and Co too low in energy beside many of their compounds, so one that has been made can seem unstable, most of all where that element is among its competing phases.", "Plain r²SCAN's moments in the antiferromagnetic metals that we tested were about right where the measured ones are large, but 1 to 2 μB too high where those are about 2 μB or less. Plain r²SCAN also gives moments, small or large, to many metals that have no magnetic order."], "caution": "Some of these results are doubtful; see the notes after them.", "structure": {"cell": {"a": 13.804, "c": 4.203}, "sites": [["Nd", "2a", 0, 0, 0], ["Nd", "4h", 0.1329, 0.6329, 0.5], ["Nd", "8i", 0.0455, 0.2612, 0], ["Co", "4h", 0.427, 0.927, 0.5], ["Co", "8i", 0.1676, 0.7878, 0], ["Al", "2d", 0, 0.5, 0], ["Al", "4h", 0.2877, 0.7877, 0.5], ["Al", "8j", 0.1001, 0.8611, 0.5]], "relaxed_in": "r²SCAN", "starting_structure": "a calculated one from the Materials Project"}, "values": {"magnetic_order_without_4f_moments": "antiferromagnetic", "kind_of_order_is_decided_in_this_method": true, "net_moment_without_4f_moments_μB_per_formula_unit": 0.0, "site_moments_without_4f_moments_μB": {"Co1": [1.22, -1.22], "Co2": [0.85, -0.85]}, "list_of_orders": [{"order": "the ground state's order (spins opposed in all of the Co1–Co1 pairs at 2.79 Å, all at 4.17 Å, all of the Co2–Co2 pairs at 4.17 Å and all at 5.23 Å)", "energy_meV_per_magnetic_atom": -25}, {"order": "spins opposed in all of the Co1–Co1 pairs at 2.79 Å, all at 4.17 Å, all of the Co2–Co2 pairs at 4.17 Å and half at 5.23 Å", "energy_meV_per_magnetic_atom": -24}, {"order": "spins opposed in all of the Co1–Co1 pairs at 2.79 Å, all at 4.17 Å, all of the Co2–Co2 pairs at 4.17 Å and none at 5.23 Å (0.6 to 1.1 μB on Co)", "energy_meV_per_magnetic_atom": -22}, {"order": "no moments", "energy_meV_per_magnetic_atom": 0}]}, "ground_state": {"method": "r²SCAN", "program": "our DFT code", "energy_above_hull_meV_per_atom": 56}, "notes_on_the_results": {"notes": ["By their coarse meshes of k-points, the list's energies can be several meV off.", "Spins are parallel out to 2.34 Å, and opposed in all of the Co1–Co1 pairs at 2.85 Å.", "This is the lowest state found from 50 collinear starts. The list's distances and energies, per Co, are from rougher runs with fewer k-points, on the structure relaxed from parallel spins. With the two compared states relaxed and with the full k-points, this state lies 35 meV per Co below the state without moments. The list leaves out further states, from −18.2 up.", "In its magnetic order, a distortion shifts atoms by up to 0.02 Å, which is averaged out in the structure that is given."]}}